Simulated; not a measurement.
{"formula": "InSbS3", "space_group": "Pnma", "property": "surface energy and band edges", "of": {"face": "(1 0 1)", "termination": "Sb, with S at 0.81 Å and S at 2.03 Å beneath it as cut"}, "method": {"name": "r²SCAN+rVV10 on a slab, with HSE06 for the band edges that are marked so", "program": "dft", "known_error": "In our tests on ten faces, ionisation energies were on average 0.4 eV off in HSE06 and 0.8 in r²SCAN, and up to 1.1 and 1.7 too low (MgO), and seven faces' affinities 0.3 and 0.4 eV off on average, and up to 0.9 and 1.2; the surface energy is untested."}, "notes": ["The band edges are the crystal's own, and leave out the face's states in the gap.", "Layers, chains or molecules can stay where the learned potential left them, with forces under the limit, so the outer atoms' moves are unsure.", "The cut isn't flat, but goes round some atoms.", "The cut breaks only long contacts, 16.1 Sb–S (3.10 to 3.14 Å) per nm², for the two new faces together.", "The slab is bare and stoichiometric. A learned potential (PET-OMat) chose its cut and starting positions, from which r²SCAN+rVV10 relaxed it, with its middle held. A reconstruction may have been missed.", "The values leave out spin–orbit coupling.", "The remaining notes are on the crystal's structure and ground state.", "The gap in r²SCAN+rVV10 is typically 20 to 30% too narrow, by our tests."], "caution": "The crystal's structure or ground state is in some doubt; see the notes after the results.", "structure": {"cell": {"a": 9.325, "b": 3.824, "c": 13.277}, "sites": [["In", "4c", 0.1526, 0.25, 0.0438], ["Sb", "4c", 0.0268, 0.25, 0.6505], ["S", "4c", 0.001, 0.25, 0.8833], ["S", "4c", 0.1587, 0.25, 0.484], ["S", "4c", 0.3095, 0.25, 0.2082]], "relaxed_in": "r²SCAN+rVV10", "starting_structure": "a calculated one from the Materials Project", "slab": {"atoms": 60, "thickness_A": 22.9, "surface_cell": {"a": 3.82, "b": 16.22, "gamma": 90.0}}}, "values": {"surface_energy_J_per_m2": 0.42, "ionisation_energy_eV": 5.05, "electron_affinity_eV": 3.39, "ionisation_energy_hse06_eV": 5.28, "electron_affinity_hse06_eV": 3.15, "gap_at_face_eV": 0.73, "empty_surface_states_below_conduction_bottom_eV": 0.93, "tensile_surface_stress_averaged_over_directions_N_per_m": 0.4, "outer_atoms_move_out_from_slab_middle_A": {"Sb": -0.2}}, "ground_state": {"method": "r²SCAN+rVV10", "program": "dft", "energy_above_hull_meV_per_atom": 0, "magnetic_order": "none"}, "notes_on_the_results": {"notes": ["The remaining notes are on the crystal's structure and ground state.", "Learned potentials relaxed some other structures of this formula and put them higher, and DFT didn't calculate them, so one may still be lower."]}, "run_times": {"this_property": ["The learned potential PET-OMat, first guess at the structure, which DFT may not use (20 atoms): 9 s on 4 vCPUs (Intel Xeon).", "The learned potential PET-OMat, screening and relaxations of candidate slabs, 3 runs (at most 128 atoms): from 57 s (1 face) to 6.2 min (13 faces) on 16 vCPUs, summing to 8.8 min.", "r²SCAN+rVV10 relaxation in a fixed cell, 6 runs (cell with vacuum): from 76 s (20 atoms, 10 k-points, 9 steps) to 5.3 min (60 atoms, 12 k-points, 6 steps) on 16 vCPUs, summing to 19 min.", "r²SCAN+rVV10 single point, 4 runs (20 atoms): from 15 s (30 k-points) to 35 s (18 k-points, cell with vacuum) on 4 vCPUs (AMD EPYC), summing to 86 s.", "r²SCAN+rVV10 single point, 8 runs: from 8 s (20 atoms, 80 k-points) to 2.0 min (60 atoms, 16 k-points, cell with vacuum) on 16 vCPUs, summing to 5.6 min.", "r²SCAN+rVV10 single point with band energies, 3 runs (cell with vacuum): from 70 s (40 atoms, 18 k-points, bands at 21 k-points) to 2.4 min (60 atoms, 16 k-points, bands at 21 k-points) on 16 vCPUs (AMD EPYC), summing to 5.1 min.", "r²SCAN+rVV10 single point with band energies, 2 runs (20 atoms, 24 k-points, bands at 1 k-point): 14 s each on 4 vCPUs (AMD EPYC).", "HSE06 single point with band energies (20 atoms, 24 k-points, bands at 3 k-points): 4.6 min on 16 vCPUs (AMD EPYC).", "HSE06 single point, 3 runs (cell with vacuum): from 2.5 min (20 atoms, 8 k-points) to 19 min (40 atoms, 4 k-points) on 16 vCPUs, summing to 30 min.", "Together these used 20 vCPU-hours.", "These runs were for 3 cuts of its faces together."]}}